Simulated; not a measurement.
{"formula": "NaLaP2O7", "space_group": "Pnma", "property": "elastic stiffness", "method": {"name": "r²SCAN, from the stresses under small strains with the atoms relaxed, at 0 K", "program": "dft", "known_error": "In our tests of r²SCAN on semiconductors and insulators without moments, the bulk modulus was typically 6% from the measured one (167 crystals), and the shear modulus 4%, mostly too high (57)."}, "notes": ["The remaining notes are on the crystal's structure and ground state.", "The gap in r²SCAN is typically 20 to 30% too narrow, by our tests."], "caution": "Some of these results are doubtful; see the notes after them.", "structure": {"cell": {"a": 8.654, "b": 5.324, "c": 12.733}, "sites": [["Na", "4c", 0.1203, 0.25, 0.0792], ["La", "4c", 0.1803, 0.25, 0.764], ["P", "4c", 0.0176, 0.25, 0.3194], ["P", "4c", 0.2681, 0.25, 0.4673], ["O", "4c", 0.0866, 0.25, 0.4362], ["O", "4c", 0.2697, 0.25, 0.5856], ["O", "4c", 0.3439, 0.25, 0.1746], ["O", "8d", 0.0735, 0.0094, 0.2659], ["O", "8d", 0.1583, 0.5148, 0.9216]], "relaxed_in": "r²SCAN", "starting_structure": "a calculated one from the Materials Project"}, "values": {"bulk_modulus_GPa": null, "shear_modulus_GPa": null, "young_modulus_GPa": null, "poisson_ratio": null, "elastically_stable": null, "elastic_constants_GPa": null, "density_g_per_cm3": 3.8}, "measured": ["Measured: density 3.81 g/cm³ (single crystal, calculated from X-ray cell, X-ray diffraction)."], "ground_state": {"method": "r²SCAN", "program": "dft", "energy_above_hull_meV_per_atom": 0, "magnetic_order": "none"}, "notes_on_the_results": {"notes": ["A strain of about 1% moves atoms by up to 0.30 Å, too far for the stresses to be taken as linear in it, so there are no reliable elastic constants. The crystal is very soft along that motion, or unstable. Atoms of the site O5, counting that element's sites in the structure's order, move furthest, one of them roughly along [1−2−1], under the strain ε₁ = +1%, ε₄ = +1.5% (x along a and y in the plane of a and b).", "A linear fit to the stresses all the same gives, in GPa, C₁₁ = 107, C₁₂ = 45.7, C₁₃ = 31.7, C₂₂ = 164, C₂₃ = 44.2, C₃₃ = 128, C₄₄ = 15.3, C₅₅ = 28.2, C₆₆ = 26.7 (atoms relaxed under strains of about 1%, x along a and y in the plane of a and b). Hill's mean of those gives a bulk modulus of 69.9 GPa and a shear modulus of 30.0 GPa. These numbers may be far off, and don't count as results."]}, "run_times": {"this_property": ["r²SCAN relaxation in a fixed cell for the elastic constants, 6 runs (44 atoms, 36 k-points): from 37 s (7 steps) to 72 s (9 steps) on 16 vCPUs (AMD EPYC), summing to 5.1 min."]}}